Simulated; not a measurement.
{"formula": "PaVO5", "space_group": "C2/c", "property": "effective masses", "method": {"name": "r²SCAN without spin–orbit coupling or phonons, as the bare bands' conductivity masses, averaged over each edge's carriers at 300 K", "program": "The DFT code and BoltzTraP2 26.3.1"}, "notes": ["A carrier's mass is the harmonic mean over directions.", "The distance to the next band is the least at one k-point, among the states within 0.1 eV of the edge.", "In reality an actinide's 5f bands are much changed by spin–orbit coupling and by correlation, which are left out, so the figures for any edge that is made of them are only a rough guide.", "Coordinates of k are in the reciprocal axes of the conventional cell.", "The remaining notes are on the crystal's structure and ground state.", "Few compounds of Pa have been made, so a missing competing phase is likelier than usual.", "Where empty 5f levels set the gap, that in r²SCAN can be far narrower than a hybrid functional's, and we haven't tested it against measurement.", "With spin–orbit coupling a gap in r²SCAN is usually too narrow, so it needn't be nearer the real one than the gap without."], "caution": "Some of these results are doubtful; see the notes after them.", "values": {"electron_mass_mₑ": 4.7, "electron_masses_by_direction_mₑ": {"at 5° from the normal to the bc plane": 2.2, "at 5° from c": 9.1, "along b": 13}, "electron_density_of_states_mass_mₑ": 8.8, "effective_density_of_conduction_states_at_300_K_per_cm3": 6.6e+20, "conduction_bottom_at": "near k = (0, 0.49, 0)", "distance_to_the_next_conduction_band_eV": 0.0, "hole_mass_mₑ": 2.6, "hole_masses_by_direction_mₑ": {"along c": 1.1, "normal to the bc plane": 8.7, "along b": 10}, "hole_density_of_states_mass_mₑ": 4.7, "effective_density_of_valence_states_at_300_K_per_cm3": 2.6e+20, "valence_top_at": "zone-boundary point k = (0, 1, 0)", "distance_to_the_next_valence_band_eV": 0.27}, "structure": {"cell": {"a": 8.331, "b": 8.131, "c": 8.102, "beta": 119.58}, "sites": [["Pa", "4a", 0, 0, 0], ["V", "4e", 0, 0.3841, 0.25], ["O", "4e", 0, 0.9343, 0.25], ["O", "8f", -0.0077, 0.2612, 0.0749], ["O", "8f", 0.1951, 0.5015, 0.343]], "relaxed_in": "r²SCAN", "starting_structure": "a calculated one from the Alexandria database"}, "ground_state": {"method": "r²SCAN", "program": "dft", "energy_above_hull_meV_per_atom": 0, "magnetic_order": "none"}, "notes_on_the_results": {"on_the_method": {"known_error": "We have no test on bands as narrow as its electrons', whose masses depend strongly on the functional, and whose real carriers often hop as small polarons."}}, "run_times": {"this_property": ["r²SCAN single point with band energies, 5 runs (14 atoms, 36 k-points): from 8 s (bands at 63 k-points) to 18 s (bands at 293 k-points) on 16 vCPUs (Intel Xeon), summing to 64 s.", "r²SCAN single point with band energies (14 atoms, 36 k-points, bands at 1 k-point): 9 s on 4 vCPUs (Intel Xeon).", "BoltzTraP2, band interpolation and Boltzmann transport (14 atoms, 9 bands, 586 irreducible k-points): 6 s on 4 vCPUs (AMD EPYC).", "Together these used 18 vCPU-minutes."]}}